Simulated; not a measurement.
{"formula": "Gd2H2ICl3", "space_group": "P3m1", "property": "Bader charges", "method": {"name": "r²SCAN+rVV10, with Bader's analysis of the density", "program": "our DFT code", "known_error": "In our tests on over 100 crystals, our DFT code's and VASP's mean charges of an element differed by 0.01 e in the median, and by about 0.3 e at most, in perchlorates, where our DFT code's match a calculation with all the electrons."}, "notes": ["Sites are numbered by element in the order of the structure's list, and are given only where an element's atoms differ by 0.05 e or more.", "A Bader charge is not an oxidation state: in a salt it's usually smaller, and in an alloy it also counts how the atoms share the space.", "Our own script averages the atoms' charges, and gives any maximum of the density on a bond between two like atoms of a non-metal or metalloid to those atoms.", "The values leave out spin–orbit coupling.", "The remaining notes are on the crystal's structure and ground state.", "The gap of a halide in r²SCAN+rVV10 is typically 25 to 35% too narrow, by our tests.", "With spin–orbit coupling a gap in r²SCAN+rVV10 is usually too narrow, so it needn't be nearer the real one than the gap without.", "r²SCAN+rVV10 can choose the wrong magnetic order, or give one to a crystal that really has none."], "values": {"mean_charges_e": {"Gd": 1.95, "H": -0.6, "I": -0.56, "Cl": -0.71}, "charges_of_unlike_sites_e": {"Gd1": 1.89, "Gd2": 2.01}, "mean_basin_volumes_Å3": {"Gd": 15.7, "H": 7.4, "I": 39.1, "Cl": 29.4}}, "structure": {"cell": {"a": 3.849, "c": 13.543}, "sites": [["Gd", "1a", 0, 0, 0], ["Gd", "1a", 0, 0, 0.4702], ["H", "1b", "1/3", "2/3", 0.4705], ["H", "1c", "2/3", "1/3", 0.9957], ["I", "1b", "1/3", "2/3", 0.8384], ["Cl", "1b", "1/3", "2/3", 0.1267], ["Cl", "1c", "2/3", "1/3", 0.3422], ["Cl", "1c", "2/3", "1/3", 0.5987]], "relaxed_in": "r²SCAN+rVV10", "starting_structure": "a calculated one from the Open Quantum Materials Database"}, "ground_state": {"method": "r²SCAN+rVV10", "program": "our DFT code", "energy_above_hull_meV_per_atom": 10, "magnetic_order": "antiferromagnetic"}, "run_times": {"this_property": ["Our DFT code, r²SCAN+rVV10 single point with Bader charges (16 atoms, 144 k-points, spin-polarised): 93 s on 16 vCPUs (Intel Xeon)."]}}